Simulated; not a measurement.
{"formula": "Mn2Te3O8", "space_group": "C2/c", "property": "phonon spectrum", "method": {"name": "harmonic phonons by finite displacements in r²SCAN+U", "program": "The DFT code for the forces and phonopy 4.13 for the interpolation, with our own scripts for the force constants and sums", "known_error": "In our tests of r²SCAN on magnetic insulators, mostly with a U, the highest optical frequency at Γ, without any longitudinal shift, was typically 1% from the measured one and at worst 35% (17 crystals), and the entropy, which lacks the spins' part, up to 22% too low (4)."}, "notes": ["The force constants are from frozen waves at 6 distinct wavevectors, on a superlattice that is at least 10 Å across.", "The LO–TO splitting is from Born charges and ε∞ found by perturbation theory with PBEsol+U, on the crystal as relaxed in PBEsol+U, with a U of 3.9 eV on Mn, so the longitudinal modes and the highest frequency are less sure than the rest.", "The optical frequencies at Γ are without the shift of the longitudinal modes.", "The sums over the modes are given whether or not the crystal survives to each temperature, and leave out anharmonicity, thermal expansion and the spins' part.", "An instability between the calculated wavevectors could be missed, as could a weak one to a uniform strain.", "The Debye temperature is that of a Debye spectrum with the same mean frequency, and can lie far from the usual one, which rests on the sound waves.", "Wavevectors q are in the reciprocal axes of the conventional cell.", "The values leave out spin–orbit coupling.", "The remaining notes are on the crystal's structure and ground state.", "In our tests on oxides, the gap in r²SCAN with a U missed measured ones by 0.5 eV on average, and was about as often too wide as too narrow.", "r²SCAN+U can choose the wrong magnetic order, or give one to a crystal that really has none."], "caution": "Some of these results are doubtful; see the notes after them.", "values": {"has_imaginary_modes": false, "highest_frequency_cm-1": 764, "optical_frequencies_at_gamma_cm-1": [51, 54, 57, 72, 76, 96, 98, 103, 105, 108, 110, 116, 125, 128, 128, 138, 139, 148, 150, 158, 162, 166, 173, 184, 190, 195, 199, 213, 218, 224, 226, 238, 241, 252, 256, 261, 271, 279, 284, 287, 298, 304, 323, 335, 341, 342, 359, 376, 386, 393, 393, 438, 441, 447, 471, 484, 493, 506, 515, 519, 560, 588, 617, 626, 627, 636, 660, 684, 693, 716, 718, 734, 744, 745, 755], "highest_longitudinal_frequency_at_gamma_cm-1": 764, "frequencies_at_zone_boundary_cm-1": {"q = (1, 0, 0)": [23, 54, 54, 62, 65, 73, 73, 75, 83, 91, 106, 107, 112, 118, 119, 120, 133, 138, 146, 147, 156, 158, 162, 164, 168, 180, 186, 187, 190, 197, 198, 204, 224, 234, 234, 236, 239, 243, 246, 258, 273, 285, 288, 292, 309, 319, 340, 350, 356, 366, 377, 392, 394, 418, 433, 449, 450, 478, 489, 501, 510, 515, 516, 572, 607, 623, 626, 636, 644, 664, 682, 713, 722, 726, 727, 744, 747, 750], "q = (0, 0, 1/2)": [27, 27, 34, 34, 51, 51, 74, 74, 99, 99, 104, 104, 107, 107, 123, 123, 130, 130, 137, 137, 149, 149, 159, 159, 173, 173, 187, 187, 202, 202, 228, 228, 234, 234, 237, 237, 257, 257, 272, 272, 284, 284, 293, 293, 314, 314, 338, 338, 369, 369, 386, 386, 393, 393, 442, 442, 464, 464, 489, 489, 511, 511, 550, 550, 603, 603, 627, 627, 652, 652, 696, 696, 729, 729, 745, 745, 756, 756], "q = (1/2, 1/2, 0)": [38, 48, 54, 65, 76, 84, 84, 89, 96, 98, 99, 100, 104, 125, 126, 126, 129, 137, 144, 145, 153, 157, 161, 164, 173, 176, 176, 182, 192, 207, 214, 215, 223, 225, 230, 232, 248, 256, 256, 273, 273, 286, 298, 299, 306, 323, 343, 346, 358, 360, 382, 388, 389, 396, 447, 450, 454, 455, 492, 492, 517, 528, 544, 549, 606, 610, 621, 630, 659, 663, 688, 701, 714, 720, 721, 736, 750, 756], "q = (1, 0, 1/2)": [43, 43, 59, 59, 65, 65, 77, 77, 91, 91, 103, 103, 106, 106, 128, 128, 138, 138, 143, 143, 151, 151, 168, 168, 180, 180, 184, 184, 195, 195, 204, 204, 229, 229, 235, 235, 242, 242, 257, 257, 264, 264, 291, 291, 325, 325, 334, 334, 355, 355, 390, 390, 411, 411, 435, 435, 468, 468, 495, 495, 514, 514, 534, 534, 624, 624, 634, 634, 654, 654, 695, 695, 716, 716, 742, 742, 749, 749], "q = (1/2, 1/2, 1/2)": [46, 50, 51, 67, 75, 76, 81, 96, 96, 97, 101, 103, 110, 114, 119, 126, 136, 138, 141, 145, 150, 156, 163, 168, 170, 173, 182, 185, 194, 195, 210, 218, 221, 225, 230, 239, 243, 247, 257, 271, 274, 290, 296, 300, 314, 328, 337, 352, 356, 359, 379, 387, 392, 396, 448, 450, 452, 456, 492, 493, 517, 526, 535, 567, 595, 612, 619, 638, 658, 660, 693, 694, 714, 721, 724, 735, 751, 755]}, "dispersion_cm-1": {"(ζ, 0, 0)": {"ζ = 0": [0, 0, 0, 51, 54, 57, 72, 76, 98, 100, 103, 105, 108, 116, 117, 125, 128, 138, 139, 142, 148, 158, 162, 166, 167, 173, 184, 190, 195, 213, 215, 218, 225, 226, 238, 247, 252, 256, 266, 279, 284, 287, 298, 304, 323, 326, 335, 341, 342, 359, 386, 391, 393, 393, 438, 441, 447, 471, 484, 503, 506, 515, 560, 567, 588, 617, 626, 627, 637, 660, 684, 716, 718, 731, 734, 744, 745, 755], "ζ = 1/2*": [19, 28, 45, 55, 58, 63, 67, 80, 89, 101, 104, 104, 112, 114, 121, 124, 129, 138, 143, 147, 149, 152, 162, 165, 171, 174, 188, 189, 193, 207, 211, 216, 225, 227, 238, 241, 244, 249, 256, 267, 271, 287, 295, 295, 315, 321, 334, 348, 355, 362, 380, 386, 394, 411, 438, 442, 450, 475, 486, 502, 508, 515, 530, 570, 611, 615, 626, 630, 641, 661, 684, 714, 722, 730, 731, 743, 746, 752], "ζ = 1": [23, 54, 54, 62, 65, 73, 73, 75, 83, 91, 106, 107, 112, 118, 119, 120, 133, 138, 146, 147, 156, 158, 162, 164, 168, 180, 186, 187, 190, 197, 198, 204, 224, 234, 234, 236, 239, 243, 246, 258, 273, 285, 288, 292, 309, 319, 340, 350, 356, 366, 377, 392, 394, 418, 433, 449, 450, 478, 489, 501, 510, 515, 516, 572, 607, 623, 626, 636, 644, 664, 682, 713, 722, 726, 727, 744, 747, 750]}, "(0, ζ, 0)": {"ζ = 0": [0, 0, 0, 51, 54, 57, 72, 78, 96, 98, 103, 105, 108, 110, 116, 125, 128, 130, 138, 142, 148, 150, 158, 166, 167, 173, 184, 195, 198, 199, 215, 218, 226, 238, 241, 241, 252, 256, 261, 271, 279, 287, 298, 299, 304, 324, 335, 341, 342, 376, 376, 391, 393, 393, 438, 447, 453, 471, 493, 506, 515, 518, 519, 560, 595, 617, 626, 627, 636, 677, 684, 693, 716, 718, 738, 744, 755, 758], "ζ = 1/2*": [37, 51, 56, 70, 71, 74, 85, 91, 93, 97, 100, 105, 111, 116, 124, 125, 127, 139, 145, 145, 149, 157, 160, 164, 169, 175, 180, 189, 192, 213, 215, 216, 220, 223, 229, 237, 245, 254, 254, 271, 281, 288, 291, 303, 305, 333, 335, 351, 352, 358, 381, 385, 393, 396, 448, 451, 454, 454, 490, 495, 517, 529, 540, 556, 589, 614, 617, 641, 655, 666, 688, 701, 716, 717, 722, 736, 750, 756], "ζ = 1": [23, 54, 54, 62, 65, 73, 73, 75, 83, 91, 106, 107, 112, 118, 119, 120, 133, 138, 146, 147, 156, 158, 162, 164, 168, 180, 186, 187, 190, 197, 198, 204, 224, 234, 234, 236, 239, 243, 246, 258, 273, 285, 288, 292, 309, 319, 340, 350, 356, 366, 377, 392, 394, 418, 433, 449, 450, 478, 489, 501, 510, 515, 516, 572, 607, 623, 626, 636, 644, 664, 682, 713, 722, 726, 727, 744, 747, 750]}, "(0, 0, ζ)": {"ζ = 0": [0, 0, 0, 51, 54, 57, 72, 76, 96, 98, 103, 105, 108, 110, 116, 125, 128, 130, 138, 139, 148, 150, 162, 166, 172, 173, 184, 190, 195, 213, 218, 225, 226, 238, 238, 252, 256, 258, 265, 279, 283, 284, 287, 298, 304, 323, 335, 341, 359, 376, 382, 386, 393, 393, 441, 447, 454, 471, 484, 493, 506, 515, 542, 560, 588, 617, 626, 627, 643, 660, 684, 714, 716, 734, 744, 745, 755, 757], "ζ = 1/4*": [14, 18, 28, 41, 48, 65, 66, 78, 98, 99, 103, 104, 108, 108, 119, 125, 128, 130, 138, 138, 148, 149, 159, 165, 171, 174, 185, 189, 197, 210, 221, 224, 232, 235, 239, 246, 256, 258, 268, 277, 283, 284, 289, 297, 307, 320, 337, 340, 362, 374, 384, 386, 393, 393, 441, 445, 458, 469, 486, 492, 508, 514, 544, 556, 593, 613, 626, 627, 646, 658, 688, 706, 723, 733, 745, 745, 755, 756], "ζ = 1/2": [27, 27, 34, 34, 51, 51, 74, 74, 99, 99, 104, 104, 107, 107, 123, 123, 130, 130, 137, 137, 149, 149, 159, 159, 173, 173, 187, 187, 202, 202, 228, 228, 234, 234, 237, 237, 257, 257, 272, 272, 284, 284, 293, 293, 314, 314, 338, 338, 369, 369, 386, 386, 393, 393, 442, 442, 464, 464, 489, 489, 511, 511, 550, 550, 603, 603, 627, 627, 652, 652, 696, 696, 729, 729, 745, 745, 756, 756]}}, "density_of_states": {"bin_width_cm-1": 40, "percent_of_modes": [1, 7, 10, 10, 9, 8, 7, 5, 5, 5, 1, 5, 4, 3, 1, 5, 3, 4, 6, 0]}, "mean_frequency_cm-1": 324, "mean_frequency_by_element_cm-1": {"Mn": 190, "Te": 178, "O": 413}, "debye_temperature_of_the_mean_frequency_K": 622, "widest_gap_cm-1": 15, "branch_groups": [{"branches": 54, "range_cm-1": [0, 418], "kinetic_energy_percent": {"O": 48, "Te": 30, "Mn": 22}}, {"branches": 24, "range_cm-1": [433, 764], "kinetic_energy_percent": {"O": 93}}], "zero_point_energy_meV_per_atom": 60.3, "vibrational_free_energy_meV_per_atom": {"50 K": 60, "100 K": 57, "200 K": 45, "298 K": 25, "600 K": -74, "1000 K": -262}, "vibrational_entropy_J_per_K_mol_atoms": {"50 K": 2.4, "100 K": 7.2, "200 K": 16.2, "298 K": 23.4, "600 K": 38.6, "1000 K": 50.8}, "isochoric_heat_capacity_J_per_K_mol_atoms": {"50 K": 4.4, "100 K": 9.7, "200 K": 16.3, "298 K": 19.7, "600 K": 23.3, "1000 K": 24.3}, "isochoric_specific_heat_at_298_K_J_per_g_K": 0.413, "mean_on_site_force_constant_N_per_m": {"Mn": 139, "Te": 439, "O": 200}, "rms_displacement_along_one_axis_at_298_K_Å": null, "rms_displacement_along_one_axis_at_0_K_Å": null, "rms_displacement_by_axis_at_298_K_Å": null}, "structure": {"cell": {"a": 12.933, "b": 5.411, "c": 11.917, "beta": 97.97}, "sites": [["Mn", "8f", 0.2294, 0.1991, 0.3511], ["Te", "4e", 0, 0.8606, 0.25], ["Te", "8f", 0.1378, 0.1878, 0.0573], ["O", "8f", 0.0762, 0.0756, 0.3528], ["O", "8f", 0.1157, 0.113, 0.6416], ["O", "8f", 0.1967, 0.3598, 0.1874], ["O", "8f", 0.239, 0.4848, 0.9722]], "relaxed_in": "r²SCAN+U (U = 1.7 eV on Mn)", "starting_structure": "a calculated one from the Materials Project"}, "ground_state": {"method": "r²SCAN+U", "program": "dft", "energy_above_hull_meV_per_atom": 0, "magnetic_order": "antiferromagnetic"}, "notes_on_the_results": {"notes": ["No mode is imaginary at the wavevectors that were calculated. Between them the interpolation dips to 8i cm⁻¹ in a few modes, which is probably its own error.", "The zone's boundary is listed only where a wave doubles the cell. The softest mode there has 57% of its kinetic energy on Te, 24% on O and 19% on Mn. O moves furthest.", "The displacements are unsettled and may be far off, and the sums at 50 to 200 K are less sure than the rest, since they rest on the longest waves, which the interpolation makes too soft.", "The forces are those of its calculated antiferromagnetic order at 0 K.", "The dispersion's lines are in the reciprocal axes of the conventional cell, and run from Γ up to the wave that doubles the primitive cell. A point with * is interpolated, which is least sure for the lowest branches, and can make a real mode imaginary. At ζ = 0 the longitudinal modes have their shift for that direction. Here the interpolation may well make the lowest modes too soft."]}, "run_times": {"this_property": ["r²SCAN+U single point, 182 runs (spin-polarised): from 61 s (52 atoms, 32 k-points) to 6.0 min (104 atoms, 16 k-points) on 16 vCPUs (AMD EPYC), summing to 8.9 h.", "PBEsol+U single point (52 atoms, 12 k-points, spin-polarised): 49 s on 4 vCPUs (Intel Xeon 6975P-C).", "PBEsol+U single point (52 atoms, 60 k-points, spin-polarised): 42 s on 16 vCPUs (Intel Xeon).", "PBEsol+U relaxation (52 atoms, 12 k-points, spin-polarised, 8 steps): 37 s on 16 vCPUs (AMD EPYC).", "PBEsol+U single point with band energies, 3 runs (52 atoms, 60 k-points, spin-polarised): from 52 s (bands at 33 k-points) to 1.9 min (bands at 47 k-points) on 16 vCPUs (AMD EPYC), summing to 3.9 min.", "PBEsol+U single point with band energies (52 atoms, 60 k-points, bands at 26 k-points, spin-polarised): 5 s on one H100 GPU.", "PBEsol+U DFPT permittivity and Born charges with their ground state (52 atoms, 24 k-points, 64-point k-mesh for the field's response in a reduced basis, spin-polarised): 11 min on 32 vCPUs (AMD EPYC).", "phonopy, phonon spectrum and thermal properties from given force constants (26 atoms): 35 s on 4 vCPUs (Intel Xeon).", "phonopy, phonon density of states from given force constants (26 atoms): 12 s on 4 vCPUs (Intel Xeon).", "phonopy, phonon dispersion from given force constants (26 atoms): 2 s on 4 vCPUs (Intel Xeon).", "Together these used 149 vCPU-hours and 5 s of an H100."]}}